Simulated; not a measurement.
{"formula": "Na2Cu4S3", "space_group": "C2/m", "property": "point defect", "of": {"defect": "interstitial Na"}, "method": {"name": "r²SCAN supercell at one k-point, searched from several starting structures in PBEsol, corrected for its size, and set against HSE06's band edges", "program": "VASP 6.6.1, with our DFT code for the band edges and the permittivity, and pydefect 0.10.1 for the correction"}, "notes": ["Only its likeliest places were calculated, so a lower one may have been missed. Only the nearest neighbours are listed, so longer bonds may be left out.", "The remaining notes are on the crystal's structure and ground state.", "r²SCAN puts Cu's and Ag's filled d levels too high, so such a compound's gap is typically 0.6 to 1.1 eV too narrow, and can close."], "caution": "Some of these results are doubtful; see the notes after them.", "values": {"host_band_gap_eV": 0.78, "stable_charges": [1], "further_charges_may_be_stable": true, "transition_levels": [], "formation_energy_with_fermi_level_at_valence_band_top_eV": {"+1": 1.47}, "formation_energy_with_fermi_level_in_mid_gap_eV": 1.86, "growth_for_these_energies": {"favours_the_defect": "most", "chemical_potentials_from_elements_at_0_K_eV": {"Na": -1.77}, "in_equilibrium_with": ["the phases into which the crystal would decompose, in its place", "elemental Cu", "solid NaCu₅S₃ from our own calculations", "solid Na₃Cu₄S₄ from the Materials Project"]}}, "structure": {"cell": {"a": 15.959, "b": 3.798, "c": 10.198, "beta": 107.92}, "sites": [["Na", "4i", 0.1688, 0, 0.3423], ["Na", "4i", 0.3122, 0, 0.1573], ["Cu", "4i", 0.0896, 0, 0.0079], ["Cu", "4i", 0.0863, 0, 0.5869], ["Cu", "4i", 0.475, 0, 0.8676], ["Cu", "4i", 0.4843, 0, 0.6178], ["S", "4i", 0.0282, 0, 0.7722], ["S", "4i", 0.3355, 0, 0.8859], ["S", "4i", 0.3509, 0, 0.4554]], "relaxed_in": "r²SCAN", "starting_structure": "a measured one from the Crystallography Open Database"}, "ground_state": {"method": "r²SCAN", "program": "our DFT code", "energy_above_hull_meV_per_atom": 19, "magnetic_order": "none"}, "notes_on_the_results": {"notes": ["Charges from +1 to −1 were calculated, in a supercell of 54 atoms whose images lie 9.8 Å apart. There, at one mean-value k-point, away from Γ, VASP relaxed six defect structures with PBEsol, and then, with r²SCAN, the best at each charge that the defect held. A relaxation stops, often at its first step in the second functional, once it is predicted to gain under 4 meV more in the first or 8 meV in the second, and that gain is counted. One that runs out of steps may have up to 50 meV left. The size correction (after Kumagai and Oba) uses a static permittivity of 10.3 to 16.0 by axis, from our DFT code's perturbation theory with r²SCAN. That functional gives this crystal a direct gap of only 0.13 eV, so the permittivity is a rough one, from a coarse k-mesh that avoids the points of high symmetry.", "Aligned by the mean electrostatic potential, HSE06's valence-band top lies 0.61 eV below r²SCAN's, and its conduction-band bottom 0.03 eV above r²SCAN's, whose gap is 0.14 eV with the supercell's settings. Unless it is said below, a deep level stays put while those edges move, so its depth changes by that edge's shift.", "At a charge of +1, it has 4 S at 2.60 to 2.63 Å, 3 Na at 2.65 to 3.07 Å and 1 Cu at 2.78 Å. At a charge of −1, it has 4 S at 2.57 to 2.60 Å, 3 Na at 2.64 to 3.09 Å and 1 Cu at 2.77 Å.", "These energies put the crystal 19 meV per atom above its competing phases of other formulas, which is within the functional's error, so it is taken as level with them, which narrows the chemical potentials' range or fixes them. From its element at 0 K, whatever else that would form, it costs 1.77 eV less.", "At a charge of −1 the defect has more electrons than its kind usually holds. The extra electrons may be trapped on the host's atoms beside it, and no run shows whether they would be lower if trapped far away. Not every starting structure settled in the search for a distortion that traps an electron at a charge of +1, so a lower state at a charge of 0 may have been missed.", "These further numbers aren't settled. With a calculated band mass of 0.39 free-electron masses, a hydrogen-like model would bind the electron at a charge of 0 by roughly 0.029 eV.", "A charge more negative than 0 would be unusual for this defect, and isn't counted. Whether a charge more negative than +1 is stable isn't known, since that turns on an energy that this method can't give.", "These numbers aren't settled, and are only for information. With the Fermi level at the valence-band top, the formation energy came out at 2.90 eV at a charge of −1. Counted from the valence-band top, the runs put the level (+1/−1) at 0.72 eV."], "on_the_method": {"known_error": "This sort of defect wasn't checked systematically, but donors' levels deeper than 0.1 eV were 0.4 eV from measured ones on average, and anion vacancies' 0.6 eV; formation energies were 0.5 eV off for Schottky and Frenkel pairs, nearly all in halides, and a like calculation of neutral oxygen vacancies was 0.8 eV off."}}, "run_times": {"this_property": ["Our DFT code, r²SCAN single point (18 atoms, 36 k-points): 15 s on 4 vCPUs (AMD EPYC).", "Our DFT code, HSE06 single point, 2 runs (18 atoms, 60 k-points): 3.0 to 3.8 min each on 16 vCPUs (AMD EPYC).", "Our DFT code, HSE06 single point with band energies (18 atoms, 60 k-points, bands at 5 k-points): 6.9 min on 16 vCPUs (AMD EPYC).", "Our DFT code, r²SCAN single point with band energies (18 atoms, 60 k-points, bands at 4 k-points): 18 s on 4 vCPUs (AMD EPYC).", "Our DFT code, r²SCAN DFPT permittivity and Born charges with their ground state (18 atoms, 36 k-points): 5.8 min on 16 vCPUs (AMD EPYC).", "Our DFT code, r²SCAN DFPT Γ-point phonons with their ground state (18 atoms, 36 k-points): 30 min on 16 vCPUs (AMD EPYC).", "pydefect, finite-size charge corrections, 7 runs: 2 to 3 s each on 4 vCPUs (AMD EPYC), summing to 17 s.", "Its runs, timed or not, include those on the perfect crystal, and any on an element, but not those behind its hull of competing phases."]}}